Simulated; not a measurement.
{"series": "Permittivity and gap: perovskite SrTiO₃, as a (111) film clamped to the lattice of an electrode", "what_changes": "the electrode", "about": "These values are gathered from the members' own records, and the series may have further members that aren't given here. A pair of members is compared in the methods that have both. The methods disagree on it if two put it in opposite orders, each by more than any stated margin, and it's otherwise too close to tell if one is within that margin. Signs are counted likewise. A percentage is null where the mean size is within the margin. Agreement between methods doesn't show that they're right.", "quantities": [{"quantity": "1000 over the static permittivity normal to the film", "methods_and_checks": ["DFT in VASP at 0 K, in small ordered cells, from structures that the learned potential PET-MAD proposed. Each functional has its own relaxations. A ferroelectric cell's permittivity is that of one frozen domain. So a dopant or strain that makes it more polar can lower it here, and yet raise it at room temperature, by bringing the Curie point nearer. No such permittivity has a check against measurements. Of the checks against measurements that bear on such cells, r²SCAN+rVV10 passed 2 and missed 3, as the members' records say. Undoped SrTiO₃ is slightly ferroelectric here in r²SCAN+rVV10 and PBEsol, but not in the LDA, so a change that undoes this can raise its permittivity. The real crystal isn't polar even when cold, because of its ions' quantum motion, which is left out here."], "members": [{"member": "BaSnO₃", "note": "By formal charges, its ions' shifts give a polarisation in µC/cm² of 38.2 in r²SCAN+rVV10, 42.1 in PBEsol and 38.7 in the LDA. Its own record lists a doubt.", "r²SCAN+rVV10": 30.7, "PBEsol": 30.3}, {"member": "CaRuO₃", "note": "Its own record lists a doubt.", "r²SCAN+rVV10": 2.3, "PBEsol": 1.3}, {"member": "LaNiO₃", "note": "Its own record lists a doubt.", "r²SCAN+rVV10": 2.6, "PBEsol": 1.7}, {"member": "SrIrO₃", "note": "By formal charges, its ions' shifts give a polarisation in µC/cm² of 14.4 in r²SCAN+rVV10, 16.9 in PBEsol and 7.9 in the LDA. Its own record lists a doubt.", "r²SCAN+rVV10": 5.1, "PBEsol": 6.3}, {"member": "SrMoO₃", "note": "By formal charges, its ions' shifts give a polarisation in µC/cm² of 18.4 in r²SCAN+rVV10, 19.9 in PBEsol and 12.3 in the LDA. Its own record lists a doubt.", "r²SCAN+rVV10": 8.4, "PBEsol": 8.4}, {"member": "SrNbO₃", "note": "By formal charges, its ions' shifts give a polarisation in µC/cm² of 26.1 in r²SCAN+rVV10, 28.2 in PBEsol and 21.7 in the LDA. Its own record lists a doubt.", "r²SCAN+rVV10": 16.6, "PBEsol": 16.6}, {"member": "SrRuO₃", "note": "By formal charges, its ions' shifts give a polarisation in µC/cm² of 10.1 in r²SCAN+rVV10, 14 in PBEsol and 0 in the LDA. Its own record lists a doubt.", "r²SCAN+rVV10": 4.1, "PBEsol": 6.9}, {"member": "SrVO₃", "note": "Its own record lists a doubt.", "r²SCAN+rVV10": 2.2, "PBEsol": 1.2}], "agreement": {"margin": 0.4, "all methods": {"on_each_member's_sign": {"agree": 7, "disagree": 0, "too_close_to_tell": 1}, "on_each_pair's_order": {"agree": 15, "disagree": 10, "too_close_to_tell": 3}}, "PBEsol against r²SCAN+rVV10": {"on_each_member's_sign": {"agree": 8, "disagree": 0}, "on_each_pair's_order": {"agree": 24, "disagree": 1, "too_close_to_tell": 3}, "mean_difference": 0.0875, "mean_absolute_difference_as_percent_of_the_mean_size": 10.1, "mean_absolute_difference_in_changes_between_members_as_percent_of_their_mean_size": 14.1}}}, {"quantity": "1000 over the mean static permittivity"}, {"quantity": "the permittivity between fields of ±1 MV/cm normal to the film", "methods_and_checks": ["DFT in VASP at 0 K, in small ordered cells, from structures that the learned potential PET-MAD proposed. Each functional has its own relaxations. Of the checks against measurements that bear on such cells, r²SCAN+rVV10 passed none and missed 1, as the members' records say."], "members": [{"member": "BaSnO₃", "note": "Its own record lists a doubt.", "r²SCAN+rVV10": 32.6, "PBEsol": 33.0}, {"member": "CaRuO₃", "note": "Its own record lists a doubt.", "r²SCAN+rVV10": 222.0, "PBEsol": 247.0}, {"member": "LaNiO₃", "note": "Its own record lists a doubt.", "r²SCAN+rVV10": 216.0, "PBEsol": 240.0}, {"member": "SrIrO₃", "note": "The field switches it in every functional. Its own record lists a doubt.", "r²SCAN+rVV10": 334.0, "PBEsol": 372.0}, {"member": "SrMoO₃", "note": "The field switches it in every functional. Its own record lists a doubt.", "r²SCAN+rVV10": 359.0, "PBEsol": 389.0}, {"member": "SrNbO₃", "note": "The field switches it in the LDA. Its own record lists a doubt.", "r²SCAN+rVV10": 62.0, "PBEsol": 61.8}, {"member": "SrRuO₃", "note": "The field switches it in r²SCAN+rVV10 and PBEsol. Its own record lists a doubt.", "r²SCAN+rVV10": 310.0, "PBEsol": 344.0}, {"member": "SrVO₃", "note": "Its own record lists a doubt.", "r²SCAN+rVV10": 223.0, "PBEsol": 248.0}], "agreement": {"margin": 9.5, "all methods": {"on_each_member's_sign": {"agree": 8, "disagree": 0}, "on_each_pair's_order": {"agree": 23, "disagree": 0, "too_close_to_tell": 5}}, "PBEsol against r²SCAN+rVV10": {"on_each_member's_sign": {"agree": 8, "disagree": 0}, "on_each_pair's_order": {"agree": 25, "disagree": 0, "too_close_to_tell": 3}, "mean_difference": 22.0, "mean_absolute_difference_as_percent_of_the_mean_size": 10.0, "mean_absolute_difference_in_changes_between_members_as_percent_of_their_mean_size": 11.5}}}, {"quantity": "the gap, in eV", "methods_and_checks": ["DFT in VASP at 0 K, in small ordered cells, from structures that the learned potential PET-MAD proposed. Each functional has its own relaxations, but for the hybrids and any G₀W₀, which are on the r²SCAN+rVV10 structures. Of the checks against measurements that bear on such cells, HSE06 passed 1 and missed none, as the members' records say."], "members": [{"member": "BaSnO₃", "note": "Its own record lists a doubt.", "r²SCAN+rVV10": 2.85, "PBEsol": 2.57, "HSE06": 3.98, "dielectric-dependent hybrid": 4.17}, {"member": "CaRuO₃", "note": "Its own record lists a doubt.", "r²SCAN+rVV10": 2.36, "PBEsol": 1.98, "HSE06": 3.48, "dielectric-dependent hybrid": 3.39}, {"member": "LaNiO₃", "note": "Its own record lists a doubt.", "r²SCAN+rVV10": 2.36, "PBEsol": 1.98, "HSE06": 3.47, "dielectric-dependent hybrid": 3.37}, {"member": "SrIrO₃", "note": "Its own record lists a doubt.", "r²SCAN+rVV10": 2.43, "PBEsol": 2.1, "HSE06": 3.54, "dielectric-dependent hybrid": 3.5}, {"member": "SrMoO₃", "note": "Its own record lists a doubt.", "r²SCAN+rVV10": 2.47, "PBEsol": 2.14, "HSE06": 3.59, "dielectric-dependent hybrid": 3.57}, {"member": "SrNbO₃", "note": "Its own record lists a doubt.", "r²SCAN+rVV10": 2.59, "PBEsol": 2.25, "HSE06": 3.71, "dielectric-dependent hybrid": 3.76}, {"member": "SrRuO₃", "note": "Its own record lists a doubt.", "r²SCAN+rVV10": 2.41, "PBEsol": 2.13, "HSE06": 3.53, "dielectric-dependent hybrid": 3.45}, {"member": "SrVO₃", "note": "Its own record lists a doubt.", "r²SCAN+rVV10": 2.38, "PBEsol": 1.98, "HSE06": 3.49, "dielectric-dependent hybrid": 3.4}], "agreement": {"margin": 0.02, "all methods": {"on_each_member's_sign": {"agree": 8, "disagree": 0}, "on_each_pair's_order": {"agree": 16, "disagree": 1, "too_close_to_tell": 11}}, "PBEsol against r²SCAN+rVV10": {"on_each_member's_sign": {"agree": 8, "disagree": 0}, "on_each_pair's_order": {"agree": 23, "disagree": 0, "too_close_to_tell": 5}, "mean_difference": -0.34, "mean_absolute_difference_as_percent_of_the_mean_size": 13.7, "mean_absolute_difference_in_changes_between_members_as_percent_of_their_mean_size": 30.8}, "HSE06 against r²SCAN+rVV10": {"on_each_member's_sign": {"agree": 8, "disagree": 0}, "on_each_pair's_order": {"agree": 24, "disagree": 0, "too_close_to_tell": 4}, "mean_difference": 1.12, "mean_absolute_difference_as_percent_of_the_mean_size": 45.0, "mean_absolute_difference_in_changes_between_members_as_percent_of_their_mean_size": 4.5}, "dielectric-dependent hybrid against r²SCAN+rVV10": {"on_each_member's_sign": {"agree": 8, "disagree": 0}, "on_each_pair's_order": {"agree": 24, "disagree": 0, "too_close_to_tell": 4}, "mean_difference": 1.09, "mean_absolute_difference_as_percent_of_the_mean_size": 44.1, "mean_absolute_difference_in_changes_between_members_as_percent_of_their_mean_size": 64.9}}}]}